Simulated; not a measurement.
{"formula": "Pb2ZrTiO6", "space_group": "P4mm", "property": "point defect", "of": {"defect": "Nb on Zr's site"}, "method": {"name": "DD-RSH-CAM supercell at one k-point, with the atoms held where r²SCAN left them after a search in PBEsol, and corrected for its size", "program": "VASP 6.6.1, with our DFT code for the band gap and the permittivities, and pydefect 0.10.1 for the correction", "known_error": "Seventeen donors' levels were 0.19 eV from measured ones on average, but the six deeper than 0.1 eV were 0.4 off and the worst 1.7."}, "notes": ["Charges from +1 to −1 were calculated, in a supercell of 80 atoms whose images lie 11.3 Å apart. There, at one mean-value k-point, away from Γ, VASP relaxed eight defect structures with PBEsol, and then, with r²SCAN, the best at each charge that the defect held. A relaxation stops, often at its first step in the second functional, once it is predicted to gain under 4 meV more in the first or 8 meV in the second, and that gain is counted. One that runs out of steps may have up to 50 meV left. The size correction (after Kumagai and Oba) uses a static permittivity of 20 to 161 by axis.", "Where Nb has a partly filled d or f shell, its levels are less sure, since its structures and spins are r²SCAN's, and a hybrid too can misplace such a shell.", "Only the nearest neighbours are listed, so longer bonds may be left out.", "The remaining notes are on the crystal's structure and ground state.", "The gap in r²SCAN is typically 20 to 30% too narrow, by our tests.", "With spin–orbit coupling a gap in r²SCAN is usually too narrow, so it needn't be nearer the real one than the gap without."], "structure": {"cell": {"a": 5.646, "c": 4.324}, "sites": [["Pb", "2c", 0.5, 0, 0], ["Zr", "1a", 0, 0, 0.4384], ["Ti", "1b", 0.5, 0.5, 0.4486], ["O", "1a", 0, 0, 0.8948], ["O", "1b", 0.5, 0.5, 0.8516], ["O", "4d", 0.2584, 0.2584, 0.3537]], "relaxed_in": "r²SCAN", "starting_structure": "a calculated one from the Materials Project"}, "values": {"host_band_gap_eV": 3.89, "stable_charges": [1, 0], "further_charges_may_be_stable": true, "transition_levels": [{"charges": "+1/0", "above_valence_band_eV": 3.19, "below_conduction_band_eV": 0.7}]}, "ground_state": {"method": "r²SCAN", "program": "our DFT code", "energy_above_hull_meV_per_atom": 21, "magnetic_order": "none"}, "notes_on_the_results": {"notes": ["VASP then ran DD-RSH-CAM on four of the defect's structures and on the perfect cell, with the atoms held. Those are the states that were stable in r²SCAN or might become so, and the hybrid hasn't tested any other charge. The valence-band top is the perfect cell's highest level, moved by r²SCAN's step from its k-point to the true top, and the gap of 3.9 eV is DD-RSH-CAM's by our DFT code. These values leave out spin–orbit coupling, which narrows the ground state's gap by 0.18 eV. DD-RSH-CAM's share of exact exchange falls from 100% at short range to 17% at long range, which is the inverse of the crystal's electronic permittivity, and is half way between at 0.3 Å. Where a band edge is made of d levels whose shell isn't full, DD-RSH-CAM's gap can be far too wide: by 1 to 3 eV in the monoxides from MnO to NiO (Liu et al., 2020, J. Phys.: Condens. Matter 32, 015502). In our tests it is 0.7 eV too wide in TiO₂, whose shell is empty, and in LiCoO₂, whose cobalt has no moment, it is 6.5 eV where HSE06 gives 4.2.", "As the Fermi level rises through the gap, the defect's charge goes from +1 to 0. (+1/0) lies 3.19 eV above the valence-band top and 0.70 eV below the conduction-band bottom. No negative state was found to be stable in the gap (but no starting structure put a second electron into the first one's distortion).", "Counting from the valence-band top, the study from r²SCAN's energies, in HSE06's gap of 3.5 eV, has (+1/0) at 2.83 eV. That puts (+1/0) 0.64 eV below HSE06's conduction-band bottom. That study's energy at a charge of 0 isn't plain r²SCAN's, whose self-interaction tends to spread a carrier. The trapped electron's energy is taken from its orbital, as calculated in the same structure without that carrier.", "At a charge of +1, it has 6 O at 1.87 to 2.29 Å, where Zr had 6 O at 1.97 to 2.35 Å. At a charge of 0, with one unpaired electron and 81% of the atoms' spin on one Nb, it has 6 O at 1.87 to 2.34 Å, where Zr had 6 O at 1.97 to 2.35 Å.", "With self-interaction taken out, the study in r²SCAN traps an electron 0.64 eV from the conduction-band bottom, at a charge of 0. Methods can differ by half an eV or more on such a carrier, even on one structure."]}, "run_times": {"this_property": ["Our DFT code, r²SCAN DFPT permittivity and Born charges with their ground state (10 atoms, 72 k-points, further k-points of its own for the field's response): 14 s on 4 vCPUs (AMD EPYC).", "Our DFT code, RPA@r²SCAN dielectric matrix at one q-point with its ground state (10 atoms, 4 k-points, 1,237 empty bands, 150 eV screening cutoff): 17 s on 16 vCPUs (AMD EPYC).", "Our DFT code, DD-RSH-CAM single point (10 atoms, 64 k-points): 17 s on 16 vCPUs (Intel Xeon 6975P-C).", "Our DFT code, DD-RSH-CAM's screened stand-in single point with band energies (10 atoms, 64 k-points, bands at 2 k-points): 37 s on 16 vCPUs (AMD EPYC).", "Our DFT code, r²SCAN single point (10 atoms, 72 k-points): 4 s on 4 vCPUs (AMD EPYC 9R45).", "Our DFT code, HSE06 single point with band energies (10 atoms, 64 k-points, bands at 2 k-points): 24 s on 16 vCPUs (Intel Xeon 6975P-C).", "Our DFT code, r²SCAN single point with band energies (10 atoms, 175 k-points, bands at 4 k-points): 6 s on 4 vCPUs (AMD EPYC).", "Our DFT code, r²SCAN DFPT Γ-point phonons, permittivity and Born charges with their ground state (10 atoms, 72 k-points, further k-points of its own for the field's response): 61 s on 4 vCPUs (Intel Xeon 6975P-C).", "Our DFT code, r²SCAN DFPT Γ-point phonons with their ground state (10 atoms, 250 k-points): 62 s on 4 vCPUs (Intel Xeon 6975P-C).", "pydefect, finite-size charge corrections, 16 runs: 2 to 4 s each on 4 vCPUs, summing to 44 s.", "Its runs, timed or not, include those on the perfect crystal, and the semilocal search for the defect's structures."]}}